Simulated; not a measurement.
{"formula": "V4GePN2", "space_group": "P-6m2", "property": "magnetocrystalline anisotropy and orbital moments", "method": {"name": "r²SCAN with spin–orbit coupling, in the projected form, by second variation, summed by tetrahedra", "program": "dft", "known_error": "On 20 ferromagnetic metals in our tests, given their measured structures and orders, it had the measured easy direction for 16 and the anisotropy constant within a factor of two for 10, but another order can reverse its sign. r²SCAN has no unique form for spins that can tilt. On 60 random magnets with small cells, in the DFT code but with smearing, older PAW data and coarser k-meshes, the spin–orbit part in its multicollinear form, which we trust less, differed from the projected form's by a median of 21%, and had the other sign for 6. In the projected form, second variation came within 10% of self-consistent runs for 56 of the 58 of those that had both."}, "notes": ["In the calculated order, spins are opposed in all of the V1–V2 pairs at 2.73 Å and in none of the V1–V1 pairs at 3.03 Å. An element's sites are numbered as they come in the structure. The real crystal's pattern can be another.", "The anisotropy is for 0 K, and includes the dipolar energy. We haven't tested the orbital moments against measurements.", "The remaining notes are on the crystal's structure and ground state.", "r²SCAN can give a metal moments that are too large, or that the real one lacks, and can choose the wrong order."], "structure": {"cell": {"a": 3.028, "c": 11.527}, "sites": [["V", "2g", 0, 0, 0.3567], ["V", "2h", "1/3", "2/3", 0.1751], ["Ge", "1a", 0, 0, 0], ["P", "1d", "1/3", "2/3", 0.5], ["N", "2i", "2/3", "1/3", 0.2596]], "relaxed_in": "r²SCAN", "starting_structure": "a calculated one from the Open Quantum Materials Database"}, "values": {"anisotropy_constant_MJ_per_m3": -0.056, "anisotropy_energy_meV_per_magnetic_atom": -0.0081, "easy_plane_at_right_angles_to": "c", "direction_is_clear_of_the_k_point_error": true, "orbital_moments_μB": {"spins along c": {"V1": -0.008, "V2": -0.008}, "spins along a": {"V1": -0.008, "V2": -0.007}}}, "ground_state": {"method": "r²SCAN", "program": "dft", "energy_above_hull_meV_per_atom": 108, "magnetic_order": "antiferromagnetic"}, "notes_on_the_results": {"notes": ["Spin–orbit coupling is added to the collinear state by second variation. In r²SCAN the spin moments within atomic spheres are V1 ±0.54, V2 ±1.02, Ge ±0.05 μB.", "The spins lie in the plane at right angles to c. Along c they cost 0.0081 meV per magnetic atom more, so K = −0.056 MJ/m³, to within about 0.002 from the k-points and how they are summed.", "In meV per magnetic atom, the energy along a less that along c is made of +0.0082 from spin–orbit coupling in second variation with smearing, −0.0002 from removing the smearing and −0.0161 from the dipolar fields between the atoms (without a sample's shape). Half the change in each element's spin–orbit energy is V +0.0083, Ge −0.0007, P +0.0006, N +0.0002. That splits what two elements cause together equally between them, and would add up to the first part if second order were exact.", "Orbital moments are means over a site's atoms, projected on orthogonalised (Löwdin) atomic orbitals, in second variation, and positive where parallel to the atom's spin.", "The dipolar part is summed over the spin density of the run without spin–orbit coupling. It leaves out each atom's field on itself, taking an atom to be all the points that lie nearest to it. With touching spheres as the atoms, it would be −0.0150 meV per magnetic atom, in place of −0.0161.", "In its projected form, r²SCAN sees the spin density only along the direction that is being tested, so a tilt of the spins away from that direction has no exchange field.", "The finest k-mesh has 2,304 points. The directions' energies are summed on it by tetrahedra, which have no smearing but converge more slowly with the k-mesh. The density, the spin and orbital moments and the elements' shares have a Gaussian smearing of 0.1 eV. The PAW data and the cutoff, of 561 eV, are the defaults of the DFT code."]}, "run_times": {"this_property": ["r²SCAN single point (16 atoms, 288 k-points, spin-polarised): 94 s on 4 vCPUs (Intel Xeon).", "NumPy and SciPy, dipolar sum over the spin density: 19 s on 4 vCPUs (Intel Xeon).", "r²SCAN single point with force-theorem magnetic anisotropy, continued from the converged state, 2 runs (16 atoms, 288 k-points, spin-polarised): 4.4 min and 14 min (2,304-point k-mesh for the non-self-consistent bands) on 4 vCPUs (Intel Xeon).", "Together these used 80 vCPU-minutes."]}}